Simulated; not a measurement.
{"formula": "TaIrAl2", "space_group": "P4/mmm", "property": "relaxed structure and formation energy", "method": {"name": "r²SCAN", "program": "our DFT code", "known_error": "On alloys and other crystals with few anions or none in our tests, it missed measured formation enthalpies by 0.05 eV per atom and volumes by 1.5% on average. Its competing phases and elements may have used any of our builds. Put on one zero, their energies agreed within 0.13 meV per atom in nine of ten, but about one magnetic run in fifty ended in another state."}, "notes": ["A learned potential took the relaxation's first steps, and DFT finished it. No distortion of lower symmetry was looked for, except any that an order of spins or orbitals brings, so the crystal may be unstable against one.", "The values with spin–orbit coupling rest on a further run, with no atom moved. All the others leave it out. In our tests on six compounds, our DFT code and VASP differed by 0.01 eV per atom on average in the coupling's effect on the formation energy.", "The hull is built from a list of measured and predicted phases of these elements, in the same method. Most of those were relaxed by a learned potential and then loosely by DFT, which in a few left the potential's cell as it was.", "In our tests the cohesive energies of 22 transition metals missed by 0.4 eV per atom on average, and a compound carries its elements' errors in proportion.", "The states at the Fermi level are averaged over about 0.1 eV.", "The formation energy is relative to bcc Ta, fcc Ir and fcc Al.", "Our list of phases has no other structure of this formula, so none was compared."], "values": {"formation_energy_eV_per_atom": -0.674, "energy_above_hull_meV_per_atom": 74, "cohesive_energy_eV_per_atom": 6.24, "band_gap_eV": 0.0, "states_at_fermi_level_per_eV_per_atom": 0.23, "unenhanced_sommerfeld_coefficient_mJ_per_K2_per_mol_of_atoms": 0.54, "density_g_per_cm3": 11.85, "volume_Å3_per_atom": 14.97, "magnetic_order": "none", "formation_energy_with_spin_orbit_eV_per_atom": -0.658, "band_gap_with_spin_orbit_eV": 0.0, "states_at_fermi_level_with_spin_orbit_per_eV_per_atom": 0.23, "dimensions_of_bonding": 3, "is_polar": false, "nearest_neighbours_Å": {"Ir–Al": 2.57, "Ta–Al": 2.86}, "neighbours": {"Ta": "8 Al at 2.86 Å and 4 Ta at 2.92 Å [cuboctahedron]", "Ir": "8 Al at 2.57 Å and 4 Ir at 2.92 Å [distorted cuboctahedron]", "Al": "4 Ir at 2.57 Å, 4 Ta at 2.86 Å and 4 Al at 2.92 Å"}, "shortest_distances_of_other_pairs_Å": {"Ta–Ir": 3.51}, "lowest_mixture_of_other_formulas": [{"formula": "Ta2IrAl3", "space_group": "P6_3/mmc", "share_of_atoms": 0.75, "formation_energy_eV_per_atom": -0.652, "structure_is_by_analogy": true}, {"formula": "IrAl", "space_group": "Pm-3m", "share_of_atoms": 0.25, "formation_energy_eV_per_atom": -1.037, "structure_is_from": "the Materials Project"}], "energy_above_that_mixture_meV_per_atom": 74}, "structure": {"cell": {"a": 2.921, "c": 7.015}, "sites": [["Ta", "1a", 0, 0, 0], ["Ir", "1b", 0, 0, 0.5], ["Al", "2h", 0.5, 0.5, 0.2816]], "relaxed_in": "r²SCAN", "before_relaxation": {"source": "a calculated one from the Alexandria database", "space_group": "P4/mmm", "cell": {"a": 2.939, "c": 7.057}, "sites": [["Ta", "1a", 0, 0, 0], ["Ir", "1b", 0, 0, 0.5], ["Al", "2h", 0.5, 0.5, 0.2799]]}}, "notes_on_the_results": {"notes": ["No lower state came from starting with parallel spins.", "Its electrons could fill whole bands, but these overlap the next by at least 1.31 eV."]}, "run_times": {"relaxation_and_ground_state": ["The learned potential PET-MAD, first guess at the structure, which DFT may not use (4 atoms): 16 s on 4 vCPUs (AMD EPYC).", "Our DFT code, r²SCAN single point, 4 runs (4 atoms): from 3 s (576 k-points, light settings) to 4 s (576 k-points, spin-polarised, light settings) on 4 vCPUs (AMD EPYC), summing to 15 s.", "Our DFT code, r²SCAN relaxation (4 atoms, 600 k-points, 5 steps): 5 s on 4 vCPUs (AMD EPYC).", "Our DFT code, r²SCAN relaxation (4 atoms, 3,468 k-points, 4 steps): 8 s on 16 vCPUs (AMD EPYC).", "Our DFT code, r²SCAN single point with band energies (4 atoms, 726 k-points, bands at 325 k-points): 5 s on 4 vCPUs (AMD EPYC).", "Our DFT code, r²SCAN single point with density of states (4 atoms, 2,250 k-points): 6 s on 4 vCPUs (AMD EPYC).", "Our DFT code, r²SCAN+SOC single point with density of states (4 atoms, 2,250 k-points): 15 s on 16 vCPUs (AMD EPYC).", "Together these used 9.3 vCPU-minutes."]}}